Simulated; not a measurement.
{"formula": "CeCr2VO6", "space_group": "R3", "property": "refractive index and optical absorption", "method": {"name": "r²SCAN+U by independent particles, moved to HSE06's gap, without excitons, local fields, phonons or spin–orbit coupling", "program": "dft", "known_error": "We have no test on magnets, and in our tests on 54 other crystals with direct gaps over 1.2 eV, it missed the refractive index measured below the gap by 3% on average."}, "notes": ["Spin–orbit coupling, which is left out, splits a partly filled f shell, and may change the gap and this spectrum markedly.", "HSE06 can hold up moments and open a false gap in a compound that is really a metal, as many with one d electron or a mixed valence are.", "The onsets share the error of HSE06's gap. In our tests on 44 magnetic insulators of 3d metals, HSE06 missed the measured gap, mostly an edge of absorption, by 0.7 eV on average, and was usually too wide.", "Coordinates of k are in the reciprocal axes of the conventional cell.", "The remaining notes are on the crystal's structure and ground state.", "In our tests on oxides, the gap in r²SCAN with a U missed measured ones by 0.5 eV on average, and was about as often too wide as too narrow.", "r²SCAN+U can choose the wrong magnetic order, or give one to a crystal that really has none."], "caution": "Some of these results are doubtful; see the notes after them.", "values": {"refractive_index_at_long_wavelengths": 2.21, "electronic_permittivity": 4.87, "refractive_index_at_589_nm": 2.36, "refractive_index_at_589_nm_by_polarisation": {"across c": 2.39, "along c": 2.3}, "birefringence_at_long_wavelengths": 0.064, "birefringence_at_589_nm": 0.094, "abbe_number": null, "onset_of_direct_absorption_at_1_per_μm_eV": 2.31, "onset_above_band_gap_eV": 0.02, "onset_of_direct_absorption_at_10_per_μm_eV": 2.32, "direct_absorption_at_589_nm_per_μm": 0, "efficiency_of_an_ideal_solar_cell_0.5_μm_thick_by_direct_absorption_percent": 6.1}, "structure": {"cell": {"a": 5.303, "c": 13.557}, "sites": [["Ce", "3a", 0, 0, 0], ["Cr", "3a", 0, 0, 0.2336], ["Cr", "3a", 0, 0, 0.7438], ["V", "3a", 0, 0, 0.5374], ["O", "9b", 0.0332, 0.3337, 0.8184], ["O", "9b", 0.1018, 0.7464, 0.3095]], "relaxed_in": "r²SCAN+U (U = 1 eV on Ce, 1 eV on Cr and 1 eV on V)", "starting_structure": "a calculated one from the Alexandria database"}, "ground_state": {"method": "r²SCAN+U", "program": "dft", "energy_above_hull_meV_per_atom": 93, "magnetic_order": "ferrimagnetic"}, "notes_on_the_results": {"notes": ["Every transition is moved up by 1.86 eV, which makes the least direct gap 2.31 eV, as in HSE06. The band gap in HSE06 is 2.29 eV, and without phonons nothing is absorbed between the two.", "The transition across r²SCAN+U's least direct gap, at the zone-boundary point k = (0.5, 0, 0.5), is forbidden or nearly so: its Kane energy 2|p|²/m is under 0.01 eV. No transition at that point up to 3.0 eV higher has a mean Kane energy of 1 eV. But absorption is strong just above that gap, so the transition across the least direct gap doesn't describe the edge.", "Up to 9 eV, the mean ε₂, smoothed by 0.1 eV, has peaks of 0.54 at 3.6 eV, 2.0 at 4.8 eV, 2.2 at 5.8 eV and 6.9 at 8.1 eV.", "The mean index doesn't rise from 656 nm to 486, where it is 2.30 and 2.12, so it has no Abbe number.", "Sunlight (AM1.5G) offers 9.2 mA/cm² above the band gap of 2.29 eV, of which a film 500 nm thick on a mirror, with no reflection at its front, absorbs 3.4. With only the radiative loss of a perfect absorber with that gap, a film's efficiency would be 6.1%. That is as uncertain as the absorption near the edge.", "The shift exceeds the gap that it corrects, so the strength of the absorption near the edge is uncertain. Where that absorption is strong, the index is uncertain too, even at long wavelengths. In a magnet one shift for all transitions is crude, and those within an ion's own shell, which colour many such crystals, are missing. r²SCAN+U misplaces the f levels of Ce, so the transitions from or to them are unreliable.", "The remaining notes are on the crystal's structure and ground state.", "The crystal's relaxation began in space group P1 with 10 atoms in the primitive cell, and ended within 0.03 Å of the higher symmetry of space group R3."]}, "run_times": {"this_property": ["HSE06 single point with band energies (10 atoms, 4×4×4 k-mesh, bands at 1 k-point, spin-polarised): 4.9 min on 16 vCPUs (AMD EPYC).", "r²SCAN+U single point with independent-particle optics, 2 runs (10 atoms, 392 k-points, spin-polarised): 50 s (1 k-point for the optics, 39 empty bands) and 6.5 min (54 empty bands, k·p interpolation between the k-points) on 16 vCPUs (Intel Xeon).", "Together these used 3.3 vCPU-hours."]}}